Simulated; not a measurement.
{"formula": "SrLaFe2O6", "space_group": "R32", "property": "magnetic ordering temperature, exchange couplings and magnons", "method": {"name": "r²SCAN linear response, with a classical Monte Carlo", "program": "The DFT code and UppASD 6.0.2"}, "notes": ["These values belong to the calculated collinear order, which may well not be the real one, and another order would have others.", "The spins are turned slightly, with all the electrons free to relax, and the energy is mapped on E = −Σ J e·e over pairs of unit vectors, so a positive J favours parallel spins.", "The response leaves out the U with which the crystal was relaxed.", "The model leaves out anisotropy, which can hold a collinear order against a small gain.", "The Curie–Weiss temperature is much rougher than an ordering temperature, and can have the wrong sign where couplings compete.", "A coupling's neighbours are the number of such pairs that an atom of its first site has, on average.", "An element's sites are numbered as they come in the structure.", "The remaining notes are on the crystal's structure and ground state.", "r²SCAN+U can choose the wrong magnetic order, or give one to a crystal that really has none."], "caution": "Some of these results are doubtful; see the notes after them.", "values": {"curie_temperature_K": null, "mean_field_temperature_K": null, "curie_weiss_temperature_K": 252, "model_keeps_the_order": false, "magnon_bandwidth_meV": null, "mean_spins_with_what_they_induce_μB": {"Fe": 4.37}, "chief_couplings": [{"pair": "Fe–Fe", "distance_Å": 3.89, "neighbours": 3, "J_meV": 33.9}, {"pair": "Fe–Fe", "distance_Å": 3.89, "neighbours": 3, "J_meV": 24.8}, {"pair": "Fe–Fe", "distance_Å": 5.48, "neighbours": 6, "J_meV": -2.9}, {"pair": "Fe–Fe", "distance_Å": 5.52, "neighbours": 6, "J_meV": -3.9}, {"pair": "Fe–Fe", "distance_Å": 7.78, "neighbours": 6, "J_meV": -13.9}]}, "structure": {"cell": {"a": 5.524, "c": 13.387}, "sites": [["Sr", "3a", 0, 0, 0], ["La", "3b", 0, 0, 0.5], ["Fe", "6c", 0, 0, 0.2501], ["O", "9d", 0.4613, 0, 0], ["O", "9e", 0.5516, 0, 0.5]], "relaxed_in": "r²SCAN+U (U = 2.5 eV on Fe)", "starting_structure": "a calculated one from the Materials Project"}, "ground_state": {"method": "r²SCAN+U", "program": "dft", "energy_above_hull_meV_per_atom": 13, "magnetic_order": "ferromagnetic"}, "notes_on_the_results": {"notes": ["An oxide or a halide without a gap is often a false metal, whose couplings can be far from the real crystal's.", "In this calculation it is a metal. The moments on O1 (0.21 μB) and O2 (0.20 μB) count as induced, and not as spins. Induced moments are by Hirshfeld's partitioning.", "All of one atom's couplings add up to: Fe +65.0 meV. The model fades them out between 12 and 24 Å, and each sum is of the faded ones, though the chief couplings are given whole.", "Cooled in UppASD, the model ends in a spiral with a period of about 12 Å, 29 meV per spin below this order. That gain is 47.4% of the cooled state's energy. In that state the Fe–Fe pairs at 3.89 Å that are parallel in this order have a mean cosine of +0.38, and the Fe–Fe pairs at 7.78 Å that are parallel in this order have a mean cosine of −0.71.", "In a classical Monte Carlo (UppASD) the cooled state orders at 241 K, against 469 K in mean field. Since that state isn't the collinear order that was calculated, neither of its temperatures is given as a value. Couplings from small turns may not hold so far from the calculated order, so they suggest only that turning some spins would lower it.", "The response is on a k-mesh of 729 points, with a smearing of 0.1 eV.", "A metal's distant couplings converge slowly. In our test on 142 metals of up to 16 atoms, by the force theorem, a k-mesh 1.5 times as fine, with the couplings faded out by 36 Å, changed the mean-field temperature by a median 1%. It changed those stiffnesses and magnon speeds that we would give as values by a median 3%, and one in ten by over 14%, and it reversed the order's stability against small turns in 9 of the metals.", "The remaining notes are on the crystal's structure and ground state.", "Another structure of this formula, one built by analogy with a form of CaLaFe₂O₆, in space group P2_1/m, lies 6 meV per atom below the crystal.", "The Fe ions lie on a symmetry axis and, by a rough count from the net moment, may have their d level partly filled, and no run started from a Jahn–Teller distortion that alternates from ion to ion. So r²SCAN+U could have missed a gap that needs such a distortion, or an order of the orbitals or charges.", "The crystal comes out as a metal with its U, which suits insulators: a U favours moments, and an order of charges or orbitals that would open a gap can be missed."]}, "run_times": {"this_property": ["r²SCAN single point (10 atoms, 5×5×5 k-mesh, spin-polarised, light settings): 18 s on 4 vCPUs (AMD EPYC).", "r²SCAN single point with exchange couplings (10 atoms, 9×9×9 k-mesh, spin-polarised): 6.1 min on 8 vCPUs (Intel Xeon).", "UppASD, classical Heisenberg Monte Carlo temperature scan with the model's ground state (2 spins and 990 couplings per cell, supercells of some thousands of spins): 14 min on 2 vCPUs (AMD EPYC).", "Together these used 77 vCPU-minutes."]}}